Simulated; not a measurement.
{"formula": "Sm3MnAlS7", "space_group": "P6_3", "property": "magnetic ordering temperature, exchange couplings and magnons", "method": {"name": "r²SCAN linear response, with a classical Monte Carlo", "program": "Our DFT code and UppASD 6.0.2"}, "notes": ["These values belong to the calculated collinear order, which may well not be the real one, and another order would have others.", "The spins are turned slightly, with all the electrons free to relax, and the energy is mapped on E = −Σ J e·e over pairs of unit vectors, so a positive J favours parallel spins.", "The magnons are from linear spin-wave theory without anisotropy.", "The Curie–Weiss temperature is much rougher than an ordering temperature, and can have the wrong sign where couplings compete.", "A coupling's neighbours are the number of such pairs that an atom of its first site has, on average.", "With the same couplings, quantum spins S would have mean-field and Curie–Weiss temperatures (S + 1)/S times as large as these classical ones.", "The remaining notes are on the crystal's structure and ground state.", "Sm is calculated as trivalent, with its 4f electrons held in the core, so their moment and levels are left out. Its PAW file is pslibrary's, regenerated with an added f projector that was set by agreement with VASP.", "Sm's empty 4f level may really lie below the conduction band, and narrow the gap.", "r²SCAN can choose the wrong magnetic order, or give one to a crystal that really has none."], "caution": "Some of these results are doubtful; see the notes after them.", "structure": {"cell": {"a": 9.856, "c": 6.156}, "sites": [["Sm", "6c", 0.15, 0.3784, 0], ["Mn", "2a", 0, 0, 0.3104], ["Al", "2b", "1/3", "2/3", 0.4221], ["S", "2b", "1/3", "2/3", 0.784], ["S", "6c", 0.0954, 0.5745, 0.2715], ["S", "6c", 0.0991, 0.2397, 0.5751]], "relaxed_in": "r²SCAN", "starting_structure": "a calculated one from the Materials Project"}, "values": {"neel_temperature_without_4f_moments_K": null, "mean_field_temperature_without_4f_moments_K": 345, "curie_weiss_temperature_without_4f_moments_K": -356, "model_keeps_the_order": true, "magnon_bandwidth_meV": 36, "fastest_magnon_speed_km_per_s": 17, "slowest_magnon_speed_km_per_s": 1.4, "mean_spins_with_what_they_induce_μB": {"Mn": 4.93}, "chief_couplings": [{"pair": "Mn–Mn", "distance_Å": 3.08, "neighbours": 2, "spins": "opposed", "J_meV": -45.1}, {"pair": "Mn–Mn", "distance_Å": 6.16, "neighbours": 2, "spins": "parallel", "J_meV": -0.7}, {"pair": "Mn–Mn", "distance_Å": 9.23, "neighbours": 2, "spins": "opposed", "J_meV": -0.14}, {"pair": "Mn–Mn", "distance_Å": 10.33, "neighbours": 12, "spins": "opposed", "J_meV": -0.03}]}, "ground_state": {"method": "r²SCAN", "program": "our DFT code", "energy_above_hull_meV_per_atom": 0, "magnetic_order_without_4f_moments": "antiferromagnetic"}, "notes_on_the_results": {"notes": ["In this calculation it is an insulator. The 4f spins of Sm are left out, since those electrons are held in the core. So these results are for the other spins alone. In the real crystal the 4f spins couple to those, which can change the order, its temperature and its magnons, most where the other spins' own couplings are weak.", "All of one atom's couplings add up to: Mn +89.3 meV. In such a sum each counts as positive where it favours this order. The model fades them out between 7 and 14 Å, and each sum is of the faded ones, though the chief couplings are given whole. In the model, parallel spins lie 91 meV per spin above this order, with the structure held.", "In the model this order is stable against every small turn, so no spiral, canting or other order lies lower.", "In a classical Monte Carlo (UppASD) it orders at 20 K, against 345 K in mean field. Its couplings of over a twentieth of the strongest join the spins only into chains. The Monte Carlo's figure then rests on what little holds the order together, and on the shape of the sample that was simulated, so it isn't given as a value. Whether and where the real crystal orders would also depend on quantum fluctuations and on the anisotropy, which is left out.", "The response is on a k-mesh of 45 points, with a smearing of 0.05 eV.", "For Cr, Mn, Fe and Ni, r²SCAN's couplings are usually too strong (judging by Alaei et al., arXiv:2504.15764). Classical spins order too low, which partly hides that in the temperature.", "The remaining notes are on the crystal's structure and ground state.", "Without a U, the gap in r²SCAN of a compound with moments on an open d shell can be several times too narrow."]}, "run_times": {"this_property": ["Our DFT code, r²SCAN single point (24 atoms, 45 k-points, spin-polarised, light settings): 11 s on 16 vCPUs (AMD EPYC).", "Our DFT code, r²SCAN single point with exchange couplings (24 atoms, 45 k-points, spin-polarised): 4.8 min on 16 vCPUs (Intel Xeon).", "UppASD, classical Heisenberg Monte Carlo temperature scan with the model's ground state and spin waves (2 spins and 50 couplings per cell, supercells of some thousands of spins): 2.6 min on 2 vCPUs (AMD EPYC).", "Together these used 86 vCPU-minutes."]}}